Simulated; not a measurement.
{"formula": "HfMn6GaSn5", "space_group": "P-6m2", "property": "altermagnetism and spin splitting", "method": {"name": "r²SCAN", "program": "dft", "known_error": "Its classing of a given order agreed with a second analysis for all 137 antiferromagnets in our tests, so it is as sure as the calculated order and structure."}, "notes": ["In the calculated order, spins are parallel out to 2.69 Å, and opposed in 2/3 of the Mn–Mn pairs at 2.79 Å. The real crystal's pattern can be another.", "The values leave out spin–orbit coupling.", "The remaining notes are on the crystal's structure and ground state.", "r²SCAN puts grey tin, the reference for Sn, about 0.1 eV per atom too far below white tin, the metal (against the real difference in Mehl et al., arXiv:2010.07168). So a metal's formation energy can be about 0.1 eV too high for each Sn atom, as our fit to measured intermetallics also finds, with a wide scatter. That changes its energy above the hull only where elemental Sn is a competing phase.", "A non-collinear magnetic order, of which none was calculated, may be lower.", "r²SCAN can give a metal moments that are too large, or that the real one lacks, and can choose the wrong order.", "r²SCAN's large moments on Mn made several metals' volumes over 5% too large in our tests."], "caution": "The crystal's structure or ground state is in some doubt; see the notes after the results.", "structure": {"cell": {"a": 5.484, "c": 8.979}, "sites": [["Hf", "1a", 0, 0, 0], ["Mn", "6n", 0.4968, 0.5032, 0.2392], ["Ga", "1c", "1/3", "2/3", 0], ["Sn", "1d", "1/3", "2/3", 0.5], ["Sn", "1e", "2/3", "1/3", 0], ["Sn", "1f", "2/3", "1/3", 0.5], ["Sn", "2g", 0, 0, 0.3291]], "relaxed_in": "r²SCAN", "starting_structure": "a calculated one, made by putting other elements into a structure from the Materials Project or the Crystallography Open Database and relaxing it with the learned potential PET-OMat"}, "values": {"is_altermagnet": false, "largest_spin_moment_within_a_sphere_μB": 3.49, "best_other_order_less_best_altermagnet_meV_per_magnetic_atom": -30}, "ground_state": {"method": "r²SCAN", "program": "dft", "energy_above_hull_meV_per_atom": 24, "magnetic_order": "antiferromagnetic"}, "notes_on_the_results": {"notes": ["It isn't an altermagnet, since a translation takes one spin's atoms to the other's, which makes the two spins' bands the same at every k-point. Of the orders that were searched, the best altermagnet lies 30 meV per Mn higher. That compares the best order of each sort on the structure and k-points of the search's rougher runs, and so leaves out what each gains by relaxing.", "The remaining notes are on the crystal's structure and ground state.", "In its magnetic order, a distortion strains the crystal by up to 0.3% and shifts atoms by up to 0.08 Å, which is averaged out in the structure that is given."]}}